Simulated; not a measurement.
{"formula": "YMgCu2Ge2", "space_group": "P-3m1", "property": "electric field gradients and quadrupole couplings", "method": {"name": "r²SCAN", "program": "dft", "known_error": "In our tests on 74 crystals, 83 quadrupole couplings of various elements lay typically 10% from the measured ones, and within 25% four times in five, though small ones can be far off."}, "notes": ["The gradients are for atoms at rest. Vzz is the tensor's principal value of largest size. A coupling is the size of eQVzz/h, for the isotope's tabulated quadrupole moment Q (Stone, IAEA, INDC(NDS)-0833, 2021)."], "caution": "Some of these results are doubtful; see the notes after them.", "structure": {"cell": {"a": 4.169, "c": 6.83}, "sites": [["Y", "1a", 0, 0, 0], ["Mg", "1b", 0, 0, 0.5], ["Cu", "2d", "1/3", "2/3", 0.3104], ["Ge", "2d", "1/3", "2/3", 0.7394]], "relaxed_in": "r²SCAN", "starting_structure": "a calculated one from the Alexandria database"}, "values": {"sites": {"Y": {"Vzz_1e21_V_per_m2": 0.54, "asymmetry": 0.0}, "Mg": {"Vzz_1e21_V_per_m2": 0.08, "asymmetry": 0.0, "isotope": "25Mg", "quadrupole_coupling_size_MHz": 0.401, "highest_NQR_line_MHz": 0.12}, "Cu": {"Vzz_1e21_V_per_m2": 3.26, "asymmetry": 0.0, "Vzz_axis": "along c", "isotope": "63Cu", "quadrupole_coupling_size_MHz": 17.3, "highest_NQR_line_MHz": 8.67}, "Ge": {"Vzz_1e21_V_per_m2": 7.87, "asymmetry": 0.0, "isotope": "73Ge", "quadrupole_coupling_size_MHz": 37.3, "highest_NQR_line_MHz": 6.22}}}, "ground_state": {"method": "r²SCAN", "program": "dft", "energy_above_hull_meV_per_atom": 21, "magnetic_order": "none"}, "notes_on_the_results": {"notes": ["By Löwdin's projections, Cu's d orbitals hold 9.74 electrons, and dxy + dx²−y² − (dxz + dyz)/2 − dz² is −0.04, with z along the axis of Vzz. These counts move charge from anions to cations, so they compare only between sites with like neighbours, and to about 0.03 electron. A positive imbalance makes Vzz more positive, but uneven p orbitals, which aren't counted, often outweigh it.", "At Y, Mg and Ge, a coarser mesh of k-points may change the gradient by up to a quarter, or by 0.04 × 10²¹ V/m² where it is small."]}, "run_times": {"this_property": ["r²SCAN single point with electric field gradients (6 atoms, 4,356 k-points): 17 s on 16 vCPUs (AMD EPYC).", "r²SCAN single point with electric field gradients (6 atoms, 2,250 k-points): 25 s on 4 vCPUs (AMD EPYC).", "r²SCAN single point (6 atoms, 1,125 k-points): 21 s on 4 vCPUs (AMD EPYC).", "Together these used 7.6 vCPU-minutes."]}}